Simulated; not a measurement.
{"formula": "LiLaTh2N4", "space_group": "Cmcm", "property": "refractive index and optical absorption", "method": {"name": "r²SCAN with spin–orbit coupling, by independent particles, with the shift that would give HSE06's gap without the coupling, and without excitons, local fields or phonons", "program": "dft", "known_error": "In our tests it missed 15 measured gaps of compounds of Tl, Pb or Bi by 0.4 eV on average, mostly too low, and eight refractive indices were 4% too high."}, "notes": ["Each transition is smeared by 0.1 eV, which limits how well an onset is placed.", "r²SCAN misplaces the f levels of La, so the transitions from or to them are unreliable.", "The onsets share the error of HSE06's gap. In our tests on 150 semiconductors to which it gave 1 to 4 eV, HSE06 missed the measured gap by 0.3 eV on average, and was up to about 1 eV too narrow in ionic ones.", "The remaining notes are on the crystal's structure and ground state.", "With spin–orbit coupling a gap in r²SCAN is usually too narrow, so it needn't be nearer the real one than the gap without."], "caution": "Some of these results are doubtful; see the notes after them.", "values": {"refractive_index_at_long_wavelengths": 2.65, "electronic_permittivity": 7.03, "refractive_index_at_589_nm": 2.89, "refractive_index_at_589_nm_by_polarisation": {"along a": 3.03, "along b": 2.94, "along c": 2.71}, "birefringence_at_long_wavelengths": 0.179, "birefringence_at_589_nm": 0.314, "abbe_number": null, "onset_of_direct_absorption_at_1_per_μm_eV": 2.12, "onset_above_band_gap_eV": 0.83, "onset_of_direct_absorption_at_10_per_μm_eV": 3.11, "direct_absorption_at_589_nm_per_μm": 0.93, "efficiency_of_an_ideal_solar_cell_0.5_μm_thick_by_direct_absorption_percent": 13.3}, "structure": {"cell": {"a": 3.655, "b": 11.86, "c": 11.883}, "sites": [["Li", "4c", 0, 0.167, 0.25], ["La", "4c", 0, 0.9, 0.25], ["Th", "8f", 0, 0.3679, 0.5598], ["N", "4a", 0, 0, 0], ["N", "4c", 0, 0.5471, 0.25], ["N", "8f", 0, 0.2602, 0.1132]], "relaxed_in": "r²SCAN", "starting_structure": "a calculated one from the Alexandria database"}, "ground_state": {"method": "r²SCAN", "program": "dft", "energy_above_hull_meV_per_atom": 3, "magnetic_order": "none"}, "notes_on_the_results": {"notes": ["Every transition is moved up by 0.64 eV, which without the coupling would make the least direct gap 1.91 eV, as in HSE06. The coupling narrows r²SCAN's least direct gap by 0.23 eV, to 1.04 eV, which the shift makes 1.68 eV. It narrows r²SCAN's band gap by 0.28 eV, and the same change turns the 1.57 eV in HSE06 into 1.28 eV.", "Direct absorption that is under 1 per μm, but can still matter in a thick piece, begins at the least direct gap of 1.68 eV.", "Some polarisation reaches 1 per μm at 1.81 eV, and at 2.50 eV all of them do, a spread of 0.69 eV. By axis, it is first reached at 1.81 eV along a, 2.18 eV along b and 2.50 eV along c.", "Up to 9 eV, the mean ε₂, smoothed by 0.1 eV, has peaks of 8.7 at 4.8 eV and 8.3 at 5.9 eV.", "Light of 589 nm lies above the direct gap, so the index there is the real part of a complex one, which we haven't tested and which can change fast with the wavelength. The mean index rises by 0.1497 from 656 to 486 nm, for an Abbe number of 12.7, which doesn't count, since the crystal absorbs at or near those wavelengths.", "Sunlight (AM1.5G) offers 36.3 mA/cm² above the band gap of 1.28 eV, of which a film 500 nm thick on a mirror, with no reflection at its front, absorbs 15.0 by direct transitions. With only the radiative loss of a perfect absorber with that gap, a film's efficiency would be 13.3%. With so indirect a gap a real film also absorbs with a phonon's help, as silicon does, and could be far more efficient.", "Without the coupling, by the same functional and shift, absorption would reach 1 per μm at 2.21 eV, which is 0.64 eV above its band gap of 1.57 eV; the spread between polarisations would be 0.44 eV; at 589 nm the absorption would be 0.05 per μm and the index 2.89; a film's efficiency would be 12.4%.", "The remaining notes are on the crystal's structure and ground state.", "At its size, the gap in r²SCAN is typically 20 to 40% too narrow, by our tests, and can be under half the real one."]}, "run_times": {"this_property": ["r²SCAN single point (16 atoms, 48 k-points): 13 s on 4 vCPUs (Intel Xeon).", "HSE06 single point with band energies (16 atoms, 96 k-points, bands at 1 k-point): 30 s on 16 vCPUs (AMD EPYC).", "r²SCAN+SOC single point with band energies (16 atoms, 80 k-points, with a search for the band edges over many further k-points): 27 s on 16 vCPUs (AMD EPYC).", "r²SCAN+SOC single point with independent-particle optics (16 atoms, 96 k-points, 2,592-point k-mesh for the optics, 366 bands): 10 min on 16 vCPUs (AMD EPYC).", "r²SCAN single point with independent-particle optics (16 atoms, 96 k-points, 2,592-point k-mesh for the optics, 183 bands): 2.9 min on 16 vCPUs (Intel Xeon).", "r²SCAN single point with independent-particle optics (16 atoms, 180 k-points, 183 bands, k·p interpolation between the k-points): 2.4 min on 4 vCPUs (Intel Xeon).", "Together these used 3.9 vCPU-hours."]}}